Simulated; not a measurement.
{"material": "amorphous Y₅₆Si₄₄ oxynitride with 5% N", "family": "amorphous high-κ oxides", "design": {"base": "Y", "second": "Si", "second_percent": 44, "third": null, "third_percent": 0, "fourth": null, "fourth_percent": 0, "nitrogen": 5}, "nominal_atomic_percent": {"N": 3.13, "O": 59.53, "Si": 16.43, "Y": 20.91}, "method": "One cell of this glass, which learned potentials quenched from the melt and DFT then relaxed. One cell's values scatter about the glass's. Springs kept the hot anions from pairing. So fast a quench leaves more disorder than a real glass has, and the composition may really crystallise or unmix. VASP then calculated the cells in r²SCAN+rVV10 at one k-point, without spin. A cell counts as relaxed if no force is over 0.15 eV/Å. A learned potential proposes how the ions follow a strain or a field, and directions in which it slides are pinned. That can leave one cell's modulus a fifth too high. The moduli are Voigt's averages, an upper bound. Neighbours are counted within 1.32 times the cation's usual distance to its three nearest anions, and their means are over the cations. The mean bond length averages each kind of bond's median. The formation energy is from the elements' crystals and molecules, whose runs had their own cutoff and k-meshes, with no correction. The electrons' responses are plain r²SCAN's. The spectrum is of independent electrons on a finer mesh, with the empty bands raised by HSE06's shift. Tauc's line is fitted where α is 30,000 to 200,000 per cm, and no gap is given where it ends well below the cells' lowest transitions. The index is at 633 nm, from ε∞ in a finite field, with that spectrum's dispersion.", "check_against_measurements": {"summary": "Against measurements on dense films and bulk glasses of oxides and oxynitrides, this method's mean error, and its root-mean-square error in a change, were: density 1% low and 5% (45 cases); Young's modulus 18% low and 21% (29 cases); index 1% high and 3% (34 cases); dielectric constant κ 3% low and 37% (76 cases); Tauc gap 13% low and 23% (31 cases, and 1 with no value). Over amorphous materials of all sorts, they were 1% high and 2% for 50 bond lengths, and 1% high and 13% for 53 coordination numbers. No formation energy or thermal conductivity was compared.", "properties": {"density": {"bar": "met", "least_change_taken_as_resolved": "12%"}, "Young's modulus": {"bar": "missed, with an error in a change of 21% (23% among films), against a bar of 11% and 64% for predicting no change", "least_change_taken_as_resolved": "26%"}, "refractive index": {"bar": "missed, with an error in a change of 4.1% among films, against a bar of 3.5% and 19% for predicting no change", "least_change_taken_as_resolved": "7%"}, "dielectric constant κ": {"bar": "missed, with an error in a change of 37% (45% among films), against a bar of 15% and 90% for predicting no change", "least_change_taken_as_resolved": "57%"}, "Tauc gap": {"bar": "missed, with an error in a change of 23%, against a bar of 9% and 39% for predicting no change", "least_change_taken_as_resolved": "26%"}, "mean bond length": {"bar": "missed, with an error in a change of 2.7% among films, against a bar of 2% and 22% for predicting no change", "least_change_taken_as_resolved": "4%"}, "mean coordination number": {"bar": "missed, with an error in a change of 13% (15% among films), against a bar of 10% and 69% for predicting no change", "least_change_taken_as_resolved": "17%"}}}, "atoms_in_the_cell": {"N": 3, "O": 59, "Si": 16, "Y": 21}, "density_g_per_cm3": 4.177, "youngs_modulus_gpa": 110.034, "mean_coordination": 5.568, "mean_bond_length_angstrom": 2.122, "formation_energy_ev_per_atom": -3.395, "static_dielectric_constant": 12.063, "refractive_index": 1.828, "tauc_gap_ev": 5.096, "bulk_modulus_gpa": 93.936, "shear_modulus_gpa": 42.166, "electronic_dielectric_constant": 3.265, "hse06_gap_between_levels_at_gamma_ev": 4.585, "failures": [], "structure_from_the_learned_potential": {"cubic_cell_side_angstrom": 10.971, "positions_angstrom": {"N": [[2.255, 0.248, 4.01], [1.198, 0.839, 6.286], [1.929, 7.03, 1.407]], "O": [[3.06, 4.329, 9.246], [2.83, 7.151, 6.345], [9.724, 1.097, 9.05], [4.728, 0.407, 10.272], [3.501, 2.231, 0.558], [3.252, 8.85, 3.272], [8.584, 1.962, 6.768], [0.288, 4.999, 10.364], [7.164, 1.511, 8.992], [7.913, 0.641, 4.014], [0.896, 2.711, 9.042], [5.425, 8.315, 1.009], [8.897, 9.211, 9.26], [6.301, 5.892, 1.303], [9.264, 1.381, 0.772], [6.281, 9.217, 3.999], [7.315, 4.555, 6.137], [9.055, 8.804, 3.284], [8.837, 4.239, 0.891], [2.144, 0.159, 10.422], [2.077, 3.997, 6.826], [0.214, 8.592, 6.782], [8.742, 7.652, 6.416], [3.655, 10.809, 1.64], [10.217, 6.568, 8.33], [4.176, 6.456, 10.541], [1.873, 3.517, 4.089], [4.054, 4.405, 1.656], [7.296, 10.436, 1.56], [5.45, 2.451, 2.568], [4.915, 0.144, 7.798], [6.361, 9.633, 9.454], [5.348, 0.766, 5.207], [0.515, 9.479, 9.565], [5.571, 7.207, 7.271], [0.012, 1.728, 3.59], [9.063, 6.264, 2.62], [5.785, 3.202, 10.911], [7.792, 4.111, 3.465], [10.595, 10.396, 4.529], [9.711, 9.537, 0.717], [1.736, 6.9, 9.399], [6.643, 6.631, 4.087], [4.76, 5.113, 5.632], [5.445, 2.838, 6.585], [3.621, 6.345, 3.639], [6.766, 9.788, 6.592], [6.759, 6.833, 10.014], [1.253, 7.449, 3.94], [5.686, 4.638, 8.334], [0.986, 3.274, 1.476], [8.759, 3.536, 9.103], [1.214, 9.714, 1.838], [10.669, 6.063, 5.803], [3.77, 9.018, 9.137], [3.078, 1.983, 8.013], [4.101, 9.549, 5.956], [10.448, 7.409, 10.728], [10.352, 4.207, 3.268]], "Si": [[5.574, 6.943, 0.221], [2.573, 7.354, 2.901], [3.4, 0.671, 0.234], [0.705, 0.618, 4.684], [2.477, 10.23, 2.698], [8.581, 2.07, 8.367], [4.9, 10.151, 9.146], [8.981, 4.631, 2.431], [4.774, 3.039, 1.207], [5.795, 4.452, 6.709], [0.661, 3.169, 3.05], [5.342, 10.523, 6.297], [10.129, 8.971, 10.234], [2.185, 3.341, 8.309], [10.318, 7.268, 6.845], [0.212, 6.396, 9.626]], "Y": [[5.476, 4.977, 3.25], [2.389, 5.069, 0.354], [7.281, 4.683, 10.314], [7.271, 8.1, 8.211], [10.369, 2.936, 10.711], [9.445, 0.093, 2.424], [7.264, 2.345, 5.196], [7.957, 10.959, 10.499], [1.928, 9.106, 5.598], [0.865, 0.543, 8.49], [3.049, 2.008, 5.681], [3.811, 6.469, 8.321], [8.523, 5.879, 4.923], [5.127, 2.373, 8.818], [8.477, 9.732, 5.147], [5.862, 0.102, 2.978], [10.725, 7.839, 2.157], [7.175, 8.061, 2.387], [1.865, 5.526, 5.256], [4.967, 7.593, 5.249], [2.269, 8.683, 10.731]]}}, "structure_relaxed_by_dft": {"cubic_cell_side_angstrom": 10.949, "positions_angstrom": {"N": [[2.249, 0.248, 4.008], [1.185, 0.865, 6.269], [1.932, 6.998, 1.402]], "O": [[3.083, 4.273, 9.246], [2.82, 7.138, 6.33], [9.693, 1.075, 9.026], [4.705, 0.421, 10.253], [3.487, 2.248, 0.563], [3.249, 8.838, 3.249], [8.558, 1.923, 6.737], [0.29, 4.968, 10.344], [7.136, 1.522, 8.979], [7.89, 0.631, 3.998], [0.878, 2.691, 9.004], [5.385, 8.309, 1.008], [8.881, 9.186, 9.237], [6.29, 5.897, 1.315], [9.225, 1.38, 0.771], [6.271, 9.201, 4.003], [7.311, 4.545, 6.112], [9.035, 8.782, 3.291], [8.831, 4.225, 0.877], [2.111, 0.184, 10.414], [2.09, 4.022, 6.83], [0.208, 8.601, 6.8], [8.721, 7.646, 6.408], [3.647, 10.803, 1.636], [10.182, 6.558, 8.327], [4.171, 6.433, 10.503], [1.89, 3.502, 4.08], [4.059, 4.408, 1.677], [7.278, 10.396, 1.558], [5.439, 2.428, 2.579], [4.905, 0.165, 7.779], [6.342, 9.616, 9.434], [5.331, 0.769, 5.182], [0.523, 9.444, 9.564], [5.552, 7.186, 7.263], [0.016, 1.726, 3.561], [9.043, 6.256, 2.607], [5.784, 3.198, 10.907], [7.787, 4.097, 3.449], [10.571, 10.38, 4.514], [9.675, 9.504, 0.724], [1.737, 6.867, 9.376], [6.646, 6.63, 4.091], [4.753, 5.11, 5.624], [5.429, 2.834, 6.568], [3.629, 6.34, 3.641], [6.745, 9.774, 6.583], [6.758, 6.826, 10.001], [1.254, 7.439, 3.933], [5.695, 4.633, 8.321], [1.004, 3.253, 1.459], [8.758, 3.529, 9.06], [1.207, 9.7, 1.829], [10.658, 6.074, 5.796], [3.744, 9.024, 9.115], [3.069, 1.964, 7.986], [4.081, 9.54, 5.944], [10.435, 7.382, 10.722], [10.357, 4.216, 3.246]], "Si": [[5.559, 6.932, 0.219], [2.577, 7.336, 2.891], [3.377, 0.688, 0.235], [0.698, 0.629, 4.672], [2.47, 10.221, 2.692], [8.556, 2.059, 8.339], [4.884, 10.147, 9.125], [8.972, 4.622, 2.415], [4.772, 3.035, 1.222], [5.793, 4.445, 6.693], [0.679, 3.162, 3.035], [5.324, 10.512, 6.285], [10.106, 8.943, 10.22], [2.178, 3.32, 8.293], [10.294, 7.27, 6.847], [0.213, 6.368, 9.614]], "Y": [[5.481, 4.977, 3.265], [2.395, 5.026, 0.353], [7.278, 4.67, 10.281], [7.247, 8.084, 8.196], [10.354, 2.909, 10.687], [9.427, 0.092, 2.42], [7.248, 2.34, 5.164], [7.934, 10.934, 10.478], [1.913, 9.086, 5.585], [0.849, 0.518, 8.461], [3.067, 2.001, 5.665], [3.79, 6.41, 8.286], [8.519, 5.876, 4.912], [5.097, 2.391, 8.809], [8.457, 9.722, 5.148], [5.839, 0.095, 2.971], [10.701, 7.821, 2.161], [7.162, 8.056, 2.373], [1.856, 5.513, 5.241], [4.954, 7.585, 5.238], [2.276, 8.653, 10.714]]}}, "run_times": ["melt and quench on the learned potential PET-MAD-S 1.6 (with VASP's single points, to correct its pressure), 6 runs (99 to 102 atoms): 3,904 to 12,488 s each on 4 vCPUs (AMD EPYC, Intel Xeon).", "r²SCAN+rVV10 relaxation in VASP, 6 runs (99 to 102 atoms): 410 to 747 s each on 16 vCPUs (AMD EPYC).", "r²SCAN response to a field in VASP, 4 runs (99 to 102 atoms): 1,742 to 2,207 s each on 16 vCPUs (AMD EPYC).", "r²SCAN+rVV10 force constants in VASP, 4 runs (99 to 102 atoms): 668 to 1,056 s each on 16 vCPUs (AMD EPYC).", "r²SCAN+rVV10 elastic constants in VASP, 6 runs (99 to 102 atoms): 824 to 1,158 s each on 16 vCPUs (AMD EPYC, Intel Xeon).", "HSE06 levels in VASP, 4 runs (99 to 102 atoms): 247 to 306 s each on 16 vCPUs (AMD EPYC).", "r²SCAN optical spectrum in VASP, 4 runs (99 to 102 atoms): 865 to 1,136 s each on 16 vCPUs (AMD EPYC)."]}